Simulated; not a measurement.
{"formula": "La5GaAl2", "space_group": "I4/mcm", "property": "magnetic ground state among collinear orders", "method": {"name": "r²SCAN", "program": "dft", "known_error": "On metals with no moment on V to Ni or in an f shell in our tests, it told rightly whether a magnet has a net moment or is an antiferromagnet in 4 of 7, gave moments to 7 of 18 that have no magnetic order, and made weak magnets' moments several times too large. Its competing phases and elements may have used any of our builds. Put on one zero, their energies agreed within 0.13 meV per atom in nine of ten, but about one magnetic run in fifty ended in another state."}, "notes": ["The moments are spins alone, and a site's is that within a sphere whose radius is about 0.4 of its atom's shortest bond.", "A label such as La1 counts that element's sites, in the structure's order.", "The polarisation is averaged over about 0.1 eV."], "caution": "Some of these results are doubtful; see the notes after them.", "structure": {"cell": {"a": 8.678, "c": 12.796}, "sites": [["La", "4c", 0, 0, 0], ["La", "16l", 0.1726, 0.6726, 0.1543], ["Ga", "4a", 0, 0, 0.25], ["Al", "8h", 0.3816, 0.8816, 0]], "relaxed_in": "r²SCAN", "starting_structure": "a calculated one from the Alexandria database"}, "values": {"magnetic_order": "ferromagnetic", "kind_of_order_is_decided_in_this_method": true, "net_moment_μB_per_formula_unit": 0.1, "magnetisation_T": 0.005, "site_moments_μB": {"La1": -0.06}, "spin_polarisation_at_fermi_level_percent": 18, "list_of_orders": [{"order": "parallel spins", "energy_meV_per_magnetic_atom": 0}, {"order": "no moments", "energy_meV_per_magnetic_atom": 6.7}]}, "ground_state": {"method": "r²SCAN", "program": "dft", "energy_above_hull_meV_per_atom": 33}, "notes_on_the_results": {"notes": ["By their coarse meshes of k-points, the list's energies can be several meV off.", "The crystal's relaxation moved far from the starting structure.", "DFT often gives a metal weak moments that the real one lacks, so this one's may not be real.", "This is the lowest state found from seven collinear starts. The list's distances and energies, per magnetic atom, are from rougher runs with fewer k-points, on the structure relaxed from parallel spins. With the two compared states relaxed and with the full k-points, the best other state lies 6.5 meV per magnetic atom higher. The atoms that count as magnetic here are 1/5 of the La."]}}